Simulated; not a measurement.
{"formula": "Pd3Pt4Ag2", "space_group": "P3m1", "property": "orbital make-up of the electronic states", "method": {"name": "r²SCAN, with Löwdin's projections of the states", "program": "our DFT code", "known_error": "In our tests on 61 crystals, our DFT code and VASP agreed within 0.05 eV on a centre and 1 point on a share nine times in ten, but another choice of orbitals often changes a share by 10 to 60% of itself, and typically moves a centre by 0.1 eV, or by 0.3 for an early metal's d and 0.7 for a metal's p."}, "notes": ["Our DFT code projects the states on free atoms' orbitals, made orthogonal by Löwdin's method, and our own script averages over energy, so counts and shares are approximate.", "A shell's centre is the mean energy of the middle 80% of its filled states, over all its element's atoms, and its marks are the means around their 10% and 90% points. Its count includes its share of the bonds, so a formally empty shell has one too.", "Energies are from the Fermi level, and states are counted down to −12 eV. A shell may have gaps between its marks, so its centre is a mean and needn't be a level. Weight in a distant band can pull a mark far out, and the centre too.", "Densities of states are of both spins, and are converged to about 5%, except beside narrow peaks and in dips. Those at the Fermi level are averaged over about 0.1 eV, so beside a steep edge they take in its tail.", "The rest of the states lies in shells that aren't named, such as most elements' outer s, or in no orbital, as between the atoms. Most metals' empty p shells aren't projected on, so their neighbours' counts and shares take in part of that weight.", "These states are calculated without spin–orbit coupling, which would split Pt 5d."], "values": {"filled_shells": {"Pd 4d": {"electrons_per_atom": 9.3, "centre_eV": -2.47, "lower_mark_eV": -4.8, "upper_mark_eV": -0.5}, "Pt 5d": {"electrons_per_atom": 9.0, "centre_eV": -3.06, "lower_mark_eV": -5.6, "upper_mark_eV": -0.5}, "Ag 4d": {"electrons_per_atom": 9.9, "centre_eV": -4.47, "lower_mark_eV": -5.9, "upper_mark_eV": -2.5}}, "states_at_the_fermi_level_per_eV_per_atom": 1.02, "mean_states_per_eV_per_atom_in_ranges_from_the_fermi_level": {"−1.5 to 0 eV": 1.43, "−0.3 to 0 eV": 1.35, "0 to 0.3 eV": 0.97, "0 to 1.5 eV": 0.43}, "shares_at_the_fermi_level_percent": {"Pt 5d": 51, "Pd 4d": 39, "Ag 4d": 1, "the rest": 9}, "states_at_the_fermi_level_per_eV_per_atom_of_its_element": {"Pd 4d": 1.2, "Pt 5d": 1.16, "Ag 4d": 0.05}}, "structure": {"cell": {"a": 2.749, "c": 21.591}, "sites": [["Pd", "1a", 0, 0, 0], ["Pd", "1a", 0, 0, 0.3436], ["Pd", "1b", "1/3", "2/3", 0.6692], ["Pt", "1a", 0, 0, 0.5613], ["Pt", "1a", 0, 0, 0.7781], ["Pt", "1b", "1/3", "2/3", 0.2351], ["Pt", "1b", "1/3", "2/3", 0.4515], ["Ag", "1b", "1/3", "2/3", 0.1095], ["Ag", "1b", "1/3", "2/3", 0.8902]], "relaxed_in": "r²SCAN", "starting_structure": "a calculated one from the Alexandria database"}, "ground_state": {"method": "r²SCAN", "program": "our DFT code", "energy_above_hull_meV_per_atom": 74, "magnetic_order": "ferrimagnetic", "kind_of_order_is_decided_in_this_method": false}, "notes_on_the_results": {"notes": ["Within 1.5 eV of the Fermi level the density of states, per eV and atom and averaged over about 0.1 eV, is highest (1.64) at −0.40 eV. Within 1.5 eV of the Fermi level it is lowest (0.27) at +0.95 eV.", "The remaining notes are on the crystal's structure and ground state.", "The magnetic order is undecided, since the lowest states are too close to rank with confidence. Its opposed Pd moments are equal, as in an antiferromagnet, and it counts as ferrimagnetic only because no symmetry relates their sites. DFT often gives a metal weak moments that the real one lacks, so this one's may not be real."]}, "run_times": {"this_property": ["Our DFT code, r²SCAN single point with density of states, 2 runs (9 atoms, 2,187-point k-mesh for the density of states, spin-polarised): 2.7 min (675 k-points) and 2.9 min (1,452 k-points) on 16 vCPUs (Intel Xeon)."]}}